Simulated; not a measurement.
{"formula": "K3NaHg2F9", "space_group": "P-3m1", "property": "orbital make-up of the electronic states", "method": {"name": "r²SCAN, with Löwdin's projections of the states", "program": "our DFT code", "known_error": "In our tests on 61 crystals, our DFT code and VASP agreed within 0.05 eV on a centre and 1 point on a share nine times in ten, but another choice of orbitals often changes a share by 10 to 60% of itself, and typically moves a centre by 0.1 eV, or by 0.3 for an early metal's d and 0.7 for a metal's p."}, "notes": ["Our DFT code projects the states on free atoms' orbitals, made orthogonal by Löwdin's method, and our own script averages over energy, so counts and shares are approximate.", "A shell's centre is the mean energy of the middle 80% of its filled states, over all its element's atoms, and its marks are the means around their 10% and 90% points. Its count includes its share of the bonds, so a formally empty shell has one too.", "What a shell has below the lowest energy that is counted, as in the 2s bands of N, O and F, is left out, so its count can be short.", "Energies are from the Fermi level, and states are counted down to −12 eV, or −17 for K 3p and Hg 5d. A shell may have gaps between its marks, so its centre is a mean and needn't be a level. Weight in a distant band can pull a mark far out, and the centre too.", "Densities of states are of both spins, and are converged to about 5%, except beside narrow peaks and in dips. Those at the Fermi level are averaged over about 0.1 eV, so beside a steep edge they take in its tail.", "The empty d shell of K isn't projected on, though those of Ca, Sr and Ba are. So the other atoms' figures take in part of that weight, and can read up to about a fifth higher than they would beside one of those three.", "The rest of the states lies in shells that aren't named, such as most elements' outer s, or in no orbital, as between the atoms. Most metals' empty p shells aren't projected on, so their neighbours' counts and shares take in part of that weight.", "These states are calculated without spin–orbit coupling, which would split Hg 5d.", "The remaining notes are on the crystal's structure and ground state.", "Without a U, r²SCAN can turn an insulating oxide or halide with moments into a metal.", "r²SCAN can give a metal moments that are too large, or that the real one lacks, and can choose the wrong order."], "caution": "The crystal's structure or ground state is in some doubt; see the notes after the results.", "structure": {"cell": {"a": 6.181, "c": 7.667}, "sites": [["K", "1a", 0, 0, 0], ["K", "2d", "1/3", "2/3", 0.3637], ["Na", "1b", 0, 0, 0.5], ["Hg", "2d", "1/3", "2/3", 0.8274], ["F", "3e", 0.5, 0, 0], ["F", "6i", 0.1661, 0.8339, 0.6669]], "relaxed_in": "r²SCAN", "starting_structure": "a calculated one from the Alexandria database"}, "values": {"filled_shells": {"K 3p": {"electrons_per_atom": 6.0, "centre_eV": -11.69, "lower_mark_eV": -11.8, "upper_mark_eV": -11.6}, "Hg 5d": {"electrons_per_atom": 9.7, "centre_eV": -4.87, "lower_mark_eV": -6.4, "upper_mark_eV": -1.5}, "F 2p": {"electrons_per_atom": 5.7, "centre_eV": -2.67, "lower_mark_eV": -5.1, "upper_mark_eV": -1.5}}, "states_at_the_fermi_level_per_eV_per_atom": 0.16, "mean_states_per_eV_per_atom_in_ranges_from_the_fermi_level": {"−1.5 to 0 eV": 0.3, "−0.3 to 0 eV": 0.08, "0 to 0.3 eV": 0.22, "0 to 1.5 eV": 0.044}, "shares_at_the_fermi_level_percent": {"F 2p": 64, "Hg 5d": 35, "the rest": 1}, "states_at_the_fermi_level_per_eV_per_atom_of_its_element": {"Hg 5d": 0.42, "F 2p": 0.17}}, "ground_state": {"method": "r²SCAN", "program": "our DFT code", "energy_above_hull_meV_per_atom": 28, "magnetic_order": "ferromagnetic", "kind_of_order_is_decided_in_this_method": false}, "notes_on_the_results": {"notes": ["Within 1.5 eV of the Fermi level the density of states, per eV and atom and averaged over about 0.1 eV, is highest (0.47) at −1.05 eV. It stays above half of that from −1.53 to −0.83 eV, which reaches beyond those 1.5 eV. Within 1.5 eV of the Fermi level it is lowest (0.000) at +1.45 eV.", "The remaining notes are on the crystal's structure and ground state.", "The magnetic order is undecided, since the lowest states are too close to rank with confidence.", "The Hg ions lie on a symmetry axis and, by a rough count from the net moment, may have their d level partly filled, and no run started from a Jahn–Teller distortion that alternates from ion to ion. So r²SCAN could have missed a gap that needs such a distortion, or an order of the orbitals or charges.", "The ground state's Fermi level lies about 0.2 eV below a gap of about 2.6 eV, with 1 hole between them for every 15 atoms."]}, "run_times": {"this_property": ["Our DFT code, r²SCAN single point with density of states (15 atoms, 245 k-points, 1,296-point k-mesh for the density of states, spin-polarised): 79 s on 16 vCPUs (Intel Xeon)."]}}